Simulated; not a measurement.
{"formula": "In2Ga3P3S3", "space_group": "Pmm2", "property": "band gap", "method": {"name": "HSE06, without phonons or spin–orbit coupling, but for the values that name the coupling", "program": "dft", "known_error": "In our tests on 150 semiconductors to which it gave 1 to 4 eV, HSE06 missed the measured gap by 0.3 eV on average, and was up to about 1 eV too narrow in ionic ones."}, "values": {"band_gap_eV": 2.16, "gap_type": "direct", "valence_top_at": "Γ", "conduction_bottom_at": "Γ", "least_direct_gap_eV": 2.16, "band_gap_with_spin_orbit_eV": 2.16}, "structure": {"cell": {"a": 3.898, "b": 11.933, "c": 5.485}, "sites": [["In", "2g", 0, 0.3367, 0], ["Ga", "1a", 0, 0, 0.0151], ["Ga", "2h", 0.5, 0.1587, 0.5104], ["P", "1c", 0.5, 0, 0.7684], ["P", "2g", 0, 0.1603, 0.2655], ["S", "1b", 0, 0.5, 0.2535], ["S", "2h", 0.5, 0.3288, 0.7096]], "relaxed_in": "r²SCAN", "starting_structure": "a calculated one, made by putting other elements into a structure from the Materials Project or the Crystallography Open Database and relaxing it with the learned potential PET-OMat"}, "ground_state": {"method": "r²SCAN", "program": "dft", "energy_above_hull_meV_per_atom": 32, "band_gap_eV": 1.57, "magnetic_order": "none"}, "notes_on_the_results": {"notes": ["Spin–orbit coupling doesn't change the gap in r²SCAN on this structure, and so is taken not to change HSE06's."]}, "run_times": {"this_property": ["HSE06 single point with band energies (11 atoms, 36 k-points, bands at 5 k-points): 17 s on 16 vCPUs (AMD EPYC).", "r²SCAN+SOC single point with band energies (11 atoms, 40 k-points, with a search for the band edges over many further k-points): 39 s on 16 vCPUs (AMD EPYC).", "Together these used 15 vCPU-minutes.", "Of these, the runs added for a study of the band edges with spin–orbit coupling (methods run: r²SCAN+SOC) used 10 vCPU-minutes.", "A calculation may also rest on runs that weren't added for it."]}}